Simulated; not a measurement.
{"formula": "C10H8Br2CdCl2N2", "space_group": "P2_1/c", "property": "orbital make-up of the electronic states", "method": {"name": "r²SCAN+rVV10, with Löwdin's projections of the states", "program": "our DFT code", "known_error": "In our tests on 61 crystals, our DFT code and VASP agreed within 0.05 eV on a centre and 1 point on a share nine times in ten, but another choice of orbitals often changes a share by 10 to 60% of itself, and typically moves a centre by 0.1 eV, or by 0.3 for an early metal's d and 0.7 for a metal's p."}, "notes": ["Our DFT code projects the states on free atoms' orbitals, made orthogonal by Löwdin's method, and our own script averages over energy, so counts and shares are approximate.", "A shell's centre is the mean energy of the middle 80% of its filled states, over all its element's atoms, and its marks are the means around their 10% and 90% points. Its count includes its share of the bonds, so a formally empty shell has one too.", "In our tests against measurement (in arXiv:1505.05245 and arXiv:2007.11150), r²SCAN put the d states of Zn and Cd 1.6 to 3.2 eV too high.", "Energies are from the valence-band top, and states are counted down to −12 eV, or −17 for Cd 4d. A shell may have gaps between its marks, so its centre is a mean and needn't be a level. Weight in a distant band can pull a mark far out, and the centre too.", "The shares of the highest filled and the lowest empty state are means over any states that are degenerate with them. Those within 0.3 eV can differ, since a flatter band nearby can outweigh that state.", "The rest of the states lies in shells that aren't named, such as most elements' outer s, or in no orbital, as between the atoms. Most metals' empty p shells aren't projected on, so their neighbours' counts and shares take in part of that weight.", "These states are calculated without spin–orbit coupling, which would split Br 4p.", "The remaining notes are on the crystal's structure and ground state.", "The gap in r²SCAN+rVV10 is typically 20 to 30% too narrow, by our tests."], "caution": "Some of these results are doubtful; see the notes after them.", "values": {"filled_shells": {"N 2p": {"electrons_per_atom": 3.6, "centre_eV": -4.36, "lower_mark_eV": -9.5, "upper_mark_eV": -1.2}, "H 1s": {"electrons_per_atom": 0.7, "centre_eV": -6.1, "lower_mark_eV": -10.2, "upper_mark_eV": -3.4}, "Cd 4d": {"electrons_per_atom": 10.0, "centre_eV": -6.84, "lower_mark_eV": -7.1, "upper_mark_eV": -6.3}, "C 2p": {"electrons_per_atom": 2.8, "centre_eV": -5.22, "lower_mark_eV": -10.0, "upper_mark_eV": -1.3}, "Br 4p": {"electrons_per_atom": 5.7, "centre_eV": -1.17, "lower_mark_eV": -2.9, "upper_mark_eV": -0.5}, "Cl 3p": {"electrons_per_atom": 5.0, "centre_eV": -3.24, "lower_mark_eV": -6.5, "upper_mark_eV": -1.2}}, "shares_within_0.3_eV_of_the_valence_band_top_percent": {"Br 4p": 92, "Cd 4d": 4, "N 2p": 1, "C 2p": 1, "the rest": 1}, "shares_within_0.3_eV_of_the_conduction_band_bottom_percent": {"C 2p": 67, "N 2p": 26, "the rest": 6}, "shares_of_the_highest_filled_state_percent": {"Br 4p": 93, "Cd 4d": 4, "C 2p": 1, "N 2p": 1, "the rest": 1}, "shares_of_the_lowest_empty_state_percent": {"C 2p": 67, "N 2p": 26, "Br 4p": 1, "the rest": 6}}, "structure": {"cell": {"a": 3.867, "b": 14.541, "c": 11.764, "beta": 89.39}, "sites": [["N", "4e", 0.0118, 0.1604, 0.9532], ["H", "4e", -0.0017, 0.0808, 0.377], ["H", "4e", 0.2349, 0.6979, 0.2563], ["H", "4e", 0.2141, 0.636, 0.7017], ["H", "4e", 0.2411, 0.1971, 0.1045], ["Cd", "2a", 0, 0, 0], ["C", "4e", 0.0025, 0.1533, 0.398], ["C", "4e", 0.1251, 0.7189, 0.1761], ["C", "4e", 0.1153, 0.689, 0.646], ["C", "4e", 0.1363, 0.2227, 0.0255], ["C", "4e", 0.1358, 0.184, 0.5003], ["Br", "4e", 0.5033, 0.5306, 0.3358], ["Cl", "4e", 0.3006, 0.1074, 0.5983]], "relaxed_in": "r²SCAN+rVV10", "starting_structure": "a measured one from the Crystallography Open Database"}, "ground_state": {"method": "r²SCAN+rVV10", "program": "our DFT code", "energy_above_hull_meV_per_atom": 297, "magnetic_order": "none"}, "notes_on_the_results": {"notes": ["What a shell has below the lowest energy that is counted, as in the 2s bands of N, O and F, is left out, so its count can be short. That limit may run through a band here, so the marks and centres of H 1s may depend on it."]}, "run_times": {"this_property": ["Our DFT code, r²SCAN+rVV10 single point with density of states (50 atoms, 63 k-points, 280-point k-mesh for the density of states): 1.8 min on 16 vCPUs (AMD EPYC)."]}}